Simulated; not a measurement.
{"fragment": "CH3N(CH3)CH2CH2NCH", "formula": "C5H11N2", "face": "Ni₂Al₃(10-11)", "about": "Part of a network of reactions for the thermal atomic layer deposition of Ni2Al3 on itself. The slab was cut from the crystal at rev-vdW-DF2's lattice (a = 4.023, c = 4.895 Å), and is 8.5 Å thick, with its lowest 56% of atoms held and Al outermost. In rev-vdW-DF2 it had the lowest surface energy of 27 endings of 9 low-index faces that aren't polar, each in its smallest cell, at chemical potentials midway between those of the film's equilibria with its two neighbouring solids. In rev-vdW-DF2's tests of this slab with Cl, CO and an adatom, a finer k-mesh than the energies' moved an energy of adsorption by up to 0.01 eV (0.9%), a wider cell (where the site was the same) by 0.01 eV (0.9%), and more held layers by 0.04 eV (2.9%), where the percentages are of those energies' mean size.", "method": "Plane-wave PAW DFT. rev-vdW-DF2 made the structures and vibrations, from starts that learned potentials proposed, and r²SCAN+rVV10, optB88-vdW and RPBE are single points on those structures. optB88-vdW is close kin to rev-vdW-DF2, so their agreement shows little, and RPBE has no dispersion, so it binds large fragments too weakly. A star marks what is adsorbed. Each fragment is alone in its cell on a clean face, where a film that grows is crowded and rough. Energies are electronic, with no zero-point energy unless they say so. The slab is Al60Ni30, with its lowest 50 atoms held, in a cell of 1.21 nm² by 25 Å, with a dipole correction. Its k-mesh is 2×2 shifted for structures and 3×3 for energies, which are extrapolated from a Gaussian smearing of 0.2 eV. Each energy had a search for lower electronic states. rev-vdW-DF2's also tested for a magnet, and the other methods have spin only where it found one. Free molecules and solids were relaxed in rev-vdW-DF2 too, in cells and meshes of their own, and each method has one cutoff for them and the slab. Atoms count as bonded within 1.22 times the sum of their covalent radii plus 0.1 Å, and hollows of different stacking aren't told apart. Wavenumbers are with the slab held still, so by the reduced mass the stretch of a bond to one of its atoms is too low, by up to about half where that atom is much the lighter.", "search": "The learned potential PET-MAD relaxed 112 starts, which were made by docking it at random sites. It then tried 96 changes to the lowest. Another learned potential relaxed 144 more starts. DFT relaxed 3 of the proposed structures.", "known_errors": ["Against 9 binding energies of H, O and small molecules on Ru, Rh and Ir, derived from measurements, the mean absolute error was 0.33 eV (29% of the mean size) in rev-vdW-DF2, 0.49 (43%) in r²SCAN+rVV10, 0.33 (29%) in optB88-vdW and 0.29 (25%) in RPBE. In rev-vdW-DF2, all of them were too strong. RPBE's error is mostly that of NH₃ and two alkanes, which it binds too weakly or not at all. In rev-vdW-DF2, 7 differences between them of over 0.2 eV (0.61 on average) were 25% off, and 100% had the right sign. So rev-vdW-DF2 missed our pass mark (0.2 eV and 25%, with differences under 50% off and 85% right in sign). Trends between faces are barely tested. No measured case had a halogen, a precursor or a large ligand, or was on Mo or a compound.", "A random 75 early fragments were searched again, about three times as hard and from another seed. In rev-vdW-DF2 that found a state over 0.1 eV lower (3% of a mean formation energy) in 6 of them, by at most 0.8 eV. The larger ones among them had had about 50 to 65 starts on PET-MAD, where later ones have 112."], "first_starts_that_became_something_else_on_PET-MAD": {"CH3N(CH3)CH2CH2NC* + H*": 4, "cyclo[CH2CH2N(CH3)2CHN]*": 2}, "formation_energy_eV": {"reaction": "5 CH4(g) + 2 NH3(g) → CH3N(CH3)CH2CH2NCH* + 7.5 H2(g)", "rev-vdW-DF2": 3.25, "r²SCAN+rVV10": 3.79, "optB88-vdW": 3.06, "RPBE": 5.81, "range": "2.75 eV, 69% of their mean size (0.73 eV without RPBE)", "signs": "agree"}, "in_rev-vdW-DF2": {"bonded": "C to 2 Al; N to 2 Al; N to 1 Al", "bonds_to_the_slab_Å": {"C1–Al(s)": [2.01, 2.05], "N3–Al(s)": [1.95, 2.01], "N10–Al(s)": [2.26]}, "own_bonds_Å": {"C1–N3": 1.51, "N3–C4": 1.47, "C4–C7": 1.53, "C7–N10": 1.5, "N10–C11": 1.48, "N10–C15": 1.49}, "bader_charge_e": -2.39, "bader_charges_e": {"C1": -1.05, "N3": -1.52, "C4": 0.34, "C7": 0.27, "N10": -1.08, "C11": 0.28, "C15": 0.27}, "work_function_eV": {"clean": 3.87, "with_it": 2.88}, "largest_move_of_a_slab_atom_Å": 0.37, "wavenumbers_cm-1": "69 102 134 172 217 244 292 309 327 341 364 397 424 463 496 522 601 611 753 821 896 930 973 1009 1037 1075 1086 1141 1153 1187 1205 1241 1301 1347 1359 1383 1399 1418 1418 1427 1440 1442 1453 2870 2877 2895 2902 2906 2916 2929 2988 2989 3016 3022", "poses_and_their_eV_above_it_on_the_structures_mesh": [["C to 2 Al; N to 2 Al; N to 1 Al", 0.0], ["C to 2 Al; N to 2 Al; N to 1 Al", 0.03], ["C to 2 Al; N to 2 Al; N to 1 Al", 0.08]], "structure_Å": "C1 0.00 0.00 1.28; H2 -0.14 0.40 2.30; N3 0.38 -1.46 1.31; C4 0.43 -2.00 2.67; H5 1.16 -1.41 3.25; H6 -0.55 -1.84 3.17; C7 0.88 -3.45 2.84; H8 1.86 -3.60 2.35; H9 1.04 -3.59 3.93; N10 -0.01 -4.58 2.40; C11 -1.37 -4.39 2.96; H12 -1.97 -5.28 2.75; H13 -1.31 -4.23 4.06; H14 -1.87 -3.53 2.49; C15 0.56 -5.81 3.01; H16 1.58 -5.97 2.63; H17 -0.06 -6.68 2.72; H18 0.58 -5.72 4.11; Al(s) -1.57 0.50 0.07; Al(s) 1.14 1.13 0.07; Al(s) 1.91 -1.68 0.03; Al(s) -0.79 -2.21 -0.06; Al(s) -0.13 -5.04 0.19"}, "run_times": ["a search for a fragment's poses with the learned potential PET-MAD (108 atoms): 666 s on 16 vCPUs (AMD EPYC).", "relaxations with a learned potential, and not DFT (108 atoms): 23 s on one shared H100.", "rev-vdW-DF2 relaxation of a slab, 4 runs (90 to 108 atoms): 31 to 254 s each on 16 vCPUs (AMD EPYC, Intel Xeon).", "rev-vdW-DF2 single point on a slab, with a search for lower electronic states, 3 runs (90 to 108 atoms): 43 to 650 s each on 16 vCPUs (AMD EPYC, Intel Xeon).", "r²SCAN+rVV10 single point on a slab, with a search for lower electronic states, 2 runs (90 to 108 atoms): 127 to 135 s each on 16 vCPUs (AMD EPYC).", "optB88-vdW single point on a slab, with a search for lower electronic states, 2 runs (90 to 108 atoms): 32 to 48 s each on 16 vCPUs (AMD EPYC).", "RPBE single point on a slab, with a search for lower electronic states, 2 runs (90 to 108 atoms): 42 to 59 s each on 16 vCPUs (AMD EPYC, Intel Xeon).", "rev-vdW-DF2 force constants of an adsorbate by finite differences in the DFT code, 3 runs (108 atoms): 471 to 1,565 s each on 16 vCPUs (AMD EPYC, Intel Xeon)."]}